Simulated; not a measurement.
{"formula": "ScMgIn", "space_group": "P-62m", "property": "relaxed structure and formation energy", "method": {"name": "r²SCAN", "program": "dft", "known_error": "On alloys and other crystals with few anions or none in our tests, it missed measured formation enthalpies by 0.05 eV per atom and volumes by 1.5% on average. Its competing phases and elements may have used any of our builds. Put on one zero, their energies agreed within 0.13 meV per atom in nine of ten, but about one magnetic run in fifty ended in another state."}, "notes": ["A learned potential took the relaxation's first steps, and DFT finished it. No distortion of lower symmetry was looked for, except any that an order of spins or orbitals brings, so the crystal may be unstable against one.", "The hull is built from a list of measured and predicted phases of these elements, in the same method. Most of those were relaxed by a learned potential and then loosely by DFT, which in a few left the potential's cell as it was.", "In our tests the cohesive energies of 22 transition metals missed by 0.4 eV per atom on average, and a compound carries its elements' errors in proportion.", "The states at the Fermi level are averaged over about 0.1 eV.", "A label such as In1 counts that element's sites, in the structure's order.", "The formation energy is relative to hcp Sc (ferromagnetic in r²SCAN, unlike the real metal; the moments lower that metal by about 40 meV per Sc atom), hcp Mg and tetragonal In."], "values": {"formation_energy_eV_per_atom": -0.369, "energy_above_hull_meV_per_atom": 18, "cohesive_energy_eV_per_atom": 3.08, "band_gap_eV": 0.0, "states_at_fermi_level_per_eV_per_atom": 0.17, "unenhanced_sommerfeld_coefficient_mJ_per_K2_per_mol_of_atoms": 0.41, "density_g_per_cm3": 4.46, "volume_Å3_per_atom": 22.82, "magnetic_order": "none", "dimensions_of_bonding": 3, "is_polar": false, "nearest_neighbours_Å": {"Mg–In": 2.81, "Sc–In": 3.11}, "neighbours": {"Sc": "5 In (4 at 3.11 and 1 at 3.18 Å), 6 Mg (2 at 3.23 and 4 at 3.56 Å) and 4 Sc at 3.72 Å", "Mg": "4 In (2 at 2.81 and 2 at 2.86 Å), 2 Mg at 3.06 Å and 6 Sc (2 at 3.23 and 4 at 3.56 Å)", "In1": "6 Mg at 2.86 Å and 3 Sc at 3.18 Å", "In2": "3 Mg at 2.81 Å and 6 Sc at 3.11 Å"}, "lowest_mixture_of_other_formulas": [{"formula": "ScMg2In", "space_group": "P4/mmm", "share_of_atoms": 0.667, "formation_energy_eV_per_atom": -0.302, "structure_is_from": "Alexandria"}, {"formula": "ScIn", "space_group": "P4/mmm", "share_of_atoms": 0.333, "formation_energy_eV_per_atom": -0.556, "structure_is_from": "the Materials Project"}], "energy_above_that_mixture_meV_per_atom": 18}, "structure": {"cell": {"a": 7.27, "c": 4.488}, "sites": [["Sc", "3f", 0.4375, 0, 0], ["Mg", "3g", 0.7568, 0, 0.5], ["In", "1a", 0, 0, 0], ["In", "2d", "1/3", "2/3", 0.5]], "relaxed_in": "r²SCAN", "before_relaxation": {"source": "a calculated one from the Alexandria database", "space_group": "P-62m", "cell": {"a": 7.284, "c": 4.514}, "sites": [["Sc", "3f", 0.4383, 0, 0], ["Mg", "3g", 0.7567, 0, 0.5], ["In", "1a", 0, 0, 0], ["In", "2d", "1/3", "2/3", 0.5]]}}, "notes_on_the_results": {"notes": ["Another structure of this formula, one from Alexandria in space group P6_3/mmc, lies 14 meV per atom below the crystal. That structure has a formation energy of −0.382 eV per atom and 22.2 Å³ per atom, and is listed with 6 atoms in its primitive cell. On its own mesh of k-points, that structure's gap is zero in r²SCAN.", "The relaxed crystal is itself among the listed phases, one built by analogy with a form of LuMgIn.", "No lower state came from starting with parallel spins.", "It has no gap, as the valence and conduction bands overlap, by at least 0.59 eV."]}, "run_times": {"relaxation_and_ground_state": ["The learned potential PET-MAD, first guess at the structure, which DFT may not use (9 atoms): 12 s on 4 vCPUs (AMD EPYC).", "r²SCAN single point, 5 runs (9 atoms): from 11 s (200 k-points, light settings) to 26 s (200 k-points, spin-polarised, light settings) on 4 vCPUs (Intel Xeon), summing to 1.8 min.", "r²SCAN relaxation (9 atoms, 225 k-points, 5 steps): 21 s on 4 vCPUs (Intel Xeon).", "r²SCAN single point with band energies, 2 runs (9 atoms, 324 k-points): 15 s (bands at 116 k-points) and 20 s (bands at 307 k-points) on 16 vCPUs (Intel Xeon).", "r²SCAN single point with band energies, 2 runs (9 atoms, 324 k-points): 20 s (bands at 26 k-points) and 28 s (bands at 6 k-points) on 4 vCPUs (Intel Xeon).", "Together these used 22 vCPU-minutes."]}}